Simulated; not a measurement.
{"property": "core-level binding energies and their shifts (XPS)", "surface": "bare TiN(100)", "species": "ClF3 (chlorine trifluoride), after a reaction on the surface. It is split into Cl (bonded to the surface's Ti) and 3 × F (bonded to the surface's Ti). Within the adsorbate 3 Cl–F bonds opened.", "structure_from": "r²SCAN+rVV10 in our DFT code relaxed it, after a search with a learned potential. That search was for the whole adsorbate and met this product on the way, so other products may lie lower, and the barrier to it wasn't calculated. In that functional it lies at -14.13 eV from the clean slab and the free adsorbate.", "series": ["Core levels of the products of the adsorption of fluorinating gases on bare TiN(100), changing the gas", "Core levels of the products of the adsorption of the compounds MF3 on bare TiN(100), changing the central atom M", "Core levels of the products of the adsorption of ClF3 on the metals, nitrides and oxides that meet in selective deposition, changing the surface"], "slab": "The slab was cut from the bulk crystal, with 4 atomic layers. The lowest 2 are held at the bulk's places. Here its cell has 52 Ti, 52 N, Cl and 3 F in all, on 1.16 nm², which makes 0.86 of the added species per nm².", "definition": "A binding energy is the energy that takes one electron out of that atom's core shell, with the other electrons relaxed and the nuclei held, as in the main line of an X-ray photoelectron spectrum (XPS). It counts from the Fermi level. For a shift from a gas, the clean face's work function is added. A shift is this line less the other, so that a positive one is a higher binding energy. Its initial-state part is the change in the depth of the shell's Kohn–Sham level without a hole, and its final-state part is the rest, which is negative where the hole is better screened. Satellites, multiplets and vibrations are left out.", "method": "Plane-wave PAW DFT in VASP 6.6.1, in r²SCAN, RPBE and PBEsol, all on that one structure, with a cutoff of 450 eV, real-space projectors, Gaussian smearing of 0.15 eV, a Γ-centred 3×3 mesh, and the Coulomb kernel cut off across the vacuum. The PAW files are Ti_sv, N_GW, Cl_GW and F. Each energy is the difference of two self-consistent total energies, with and without the hole (ΔSCF). The hole is spherical and has no spin, and the rest of the core is frozen. The runs have no spin. The electron goes to the Fermi level. Our own classical correction, for a charge and its mirror image with the calculated dipole, takes out the repulsion of the hole's periodic images. Charges are Bader's, from critic2, and count the hole's own. They're only a rough guide to a shift, since a hole makes its atom's basin swell, and the border between two atoms of one element moves easily. So a species' gain of Bader electrons overstates what the hole draws from the slab, most of all where its atom is bonded to the surface. A bond here is a distance within about 0.4 Å of the sum of two covalent radii.", "scale": "The calculation gives only differences, so each functional is made to match one measured line of each element, which no shift depends on: Cl 2p3/2 at 207.39 eV in HCl gas (as given by Beach, 1985); F 1s at 694.31 eV in HF gas (as given by Beach, 1985); Ti 2p3/2 at 453.8 eV from the Fermi level in titanium (as given by the X-Ray Data Booklet); N 1s at 405.52 eV in NH3 gas (as given by Jana and Herbert, 2023).", "known_errors": "Our lab check was on faces of metals, clean and with atoms or small molecules. r²SCAN missed 19 measured shifts of the substrate's own top atoms by 0.07 eV on average, or 20% of their mean size (RPBE by 0.06 eV and PBEsol by 0.06 eV), and by 0.1 at most, and had the right sign in 15 of the 15 of 0.2 eV or more. It missed 34 binding energies by 0.20 eV on average, or 0.05% (RPBE by 0.26 eV and PBEsol by 0.27 eV), and by 0.7 at most. In a change of those from one species or surface to another it missed by 0.29 eV, or 23% of the changes' mean size. That met our own marks. It had no case like this one, with such a species on this sort of substrate, so these values' errors may be larger. The scale of Ti is set in a metallic crystal, and carries over to other materials less well. On such scales r²SCAN's binding energies of gases were off from measurements by -0.1 to +0.1 eV for Sn, -1.2 to -0.3 eV for Ti, -1.1 to -0.3 eV for Cr, +0.3 to +0.4 eV for Fe and +0.2 to +0.9 eV for Co (at most 0.3%), and no other element was tested. A distance between such a line and another element's has that error too, and shifts between like compounds should be surer. On the molecules by which we chose the PAW files, r²SCAN's shifts differed on average from those of all-electron PySCF, whose whole core relaxes, by 0.09 eV for Cl (3%; 7 molecules; 0.03 eV in the final-state part alone), 0.03 eV for F (3%; 8 molecules; 0.01 eV in the final-state part alone), 0.09 eV for Ti (3%; 3 molecules; 0.10 eV in the final-state part alone) and 0.04 eV for N (1%; 8 molecules; 0.02 eV in the final-state part alone). In tests on Al, Cu or Ru, a line moved by 0.02 eV on average and 0.07 at most with the holes twice as far apart, at the same coverage (6 holes, in PBEsol); by 0.01 eV on average and 0.02 at most with a finer k-mesh (6 holes, in PBEsol); by 0.04 eV on average and 0.14 at most with a cutoff of 600 eV and exact projectors (6 holes, in r²SCAN). At the top of a tall species the holes' distance moved one by 0.11 eV. No thicker slab of a metal was tested. No shift of a surface species from a free molecule was checked against measurements, and such a one also has the error of the face's vacuum level. The lines are for this coverage, and include the field of the species in the other cells. In three PBEsol tests outside metals, a quarter of the coverage moved a line by 0.14 to 0.37 eV, or 14 to 27% of the species' change to the vacuum level. A line also depends on its structure: bonds 0.02 Å shorter moved one molecule's Hf 4f by 0.22 eV.", "substrate": {"about": "Its own lines are of a hole in a supercell of 128 atoms of the bulk crystal, at the slab's calculated lattice. The scales' crystals have lattices of their own, so even a pure metal's line can differ a little from the one that sets its scale.", "binding_energy_eV": {"Ti 2p3/2": {"r²SCAN": 454.73, "RPBE": 454.75, "PBEsol": 454.76}, "N 1s": {"r²SCAN": 397.22, "RPBE": 397.22, "PBEsol": 397.43}}, "clean_face's_work_function_eV": {"r²SCAN": 2.71, "RPBE": 2.63, "PBEsol": 2.91}, "work_function_with_the_species_in_r²SCAN_eV": 4.94}, "lines": [{"line": "Cl 2p3/2", "atom": "Cl1", "which_is": "Cl, bonded to Ti of the surface", "atoms_like_it_with_itself": 1, "bond_lengths_ang": {"surface Ti": [2.29]}, "height_over_the_clean_face's_outermost_heavy_atom_ang": 2.4, "binding_energy_eV": {"r²SCAN": 197.94, "RPBE": 197.94, "PBEsol": 197.91}, "shifts": [{"from": "free ClF3's Cl bonded to 3 F", "eV": {"r²SCAN": -12.14, "RPBE": -11.92, "PBEsol": -11.76}, "initial-state_part_in_r²SCAN_eV": -8.86, "final-state_part_in_r²SCAN_eV": -3.28}], "in_r²SCAN": {"bader_charge_without_and_with_the_hole_e": [-0.63, 0.01], "species'_gain_of_bader_electrons_with_the_hole": 0.43, "correction_for_the_hole's_images_already_included_eV": -0.06}}, {"line": "F 1s", "atom": "F2", "which_is": "F, bonded to Ti of the surface", "atoms_like_it_with_itself": 3, "bond_lengths_ang": {"surface Ti": [1.79]}, "height_over_the_clean_face's_outermost_heavy_atom_ang": 2.0, "binding_energy_eV": {"r²SCAN": 683.93, "RPBE": 683.87, "PBEsol": 683.89}, "shifts": [{"from": "free ClF3's F bonded to Cl (the mean of 3 such atoms, at 693.16 eV in r²SCAN, which lie from 692.35 to 694.77)", "eV": {"r²SCAN": -6.53, "RPBE": -6.5, "PBEsol": -6.38}, "initial-state_part_in_r²SCAN_eV": -3.87, "final-state_part_in_r²SCAN_eV": -2.66}], "in_r²SCAN": {"bader_charge_without_and_with_the_hole_e": [-0.65, 0.01], "species'_gain_of_bader_electrons_with_the_hole": 0.41, "correction_for_the_hole's_images_already_included_eV": -0.03}}, {"line": "Ti 2p3/2", "atom": "Ti3", "which_is": "surface Ti bonded to 5 N, and to F of the species", "atoms_like_it_with_itself": 3, "bond_lengths_ang": {"N": [2.12, 2.13, 2.13, 2.13, 2.29], "species F": [1.79]}, "height_over_the_clean_face's_outermost_heavy_atom_ang": 0.2, "binding_energy_eV": {"r²SCAN": 455.74, "RPBE": 455.65, "PBEsol": 455.63}, "shifts": [{"from": "the substrate's own line", "eV": {"r²SCAN": 1.01, "RPBE": 0.9, "PBEsol": 0.88}, "initial-state_part_in_r²SCAN_eV": 0.89, "final-state_part_in_r²SCAN_eV": 0.12}], "in_r²SCAN": {"bader_charge_without_and_with_the_hole_e": [2.06, 1.7], "correction_for_the_hole's_images_already_included_eV": 0.0}}, {"line": "Ti 2p3/2", "atom": "Ti4", "which_is": "surface Ti bonded to 5 N, and to Cl of the species", "atoms_like_it_with_itself": 1, "bond_lengths_ang": {"N": [2.12, 2.12, 2.13, 2.14, 2.23], "species Cl": [2.29]}, "height_over_the_clean_face's_outermost_heavy_atom_ang": 0.1, "binding_energy_eV": {"r²SCAN": 455.41, "RPBE": 455.33, "PBEsol": 455.32}, "shifts": [{"from": "the substrate's own line", "eV": {"r²SCAN": 0.68, "RPBE": 0.58, "PBEsol": 0.56}, "initial-state_part_in_r²SCAN_eV": 0.73, "final-state_part_in_r²SCAN_eV": -0.05}], "in_r²SCAN": {"bader_charge_without_and_with_the_hole_e": [1.95, 1.58], "correction_for_the_hole's_images_already_included_eV": 0.0}}], "agreement_of_the_functionals": {"shifts_whose_sign_they_agree_on": 4, "shifts_whose_sign_they_disagree_on": 0, "their_mean_span": "0.20 eV, or 4% of the shifts' mean size"}, "clean_face's_top_atoms'_binding_energies_in_r²SCAN_eV": ["Ti bonded to 5 N, 0.2 Å deep: 454.80", "Ti bonded to 6 N, 2.2 Å deep: 454.55"], "structure": {"about": "In Å, with z along the outward normal. The atoms with lines are numbered, and the rest of the species and the slab's nearest atoms follow.", "cell_ang": [[10.77, 0.0, 0.0], [0.0, 10.77, 0.0], [0.0, 0.0, 19.0]], "atoms": ["Cl1 0.00 0.00 0.00", "F2 -0.83 4.16 -0.44", "Ti3 -0.83 4.16 -2.23", "Ti4 0.01 0.00 -2.29", "F -4.98 3.33 -0.44", "F -4.15 -0.82 -0.44", "Ti -4.98 3.33 -2.23", "Ti -4.15 -0.82 -2.23", "N -0.42 2.09 -2.47", "N 0.41 -2.07 -2.46", "N 2.08 0.43 -2.46", "N 1.25 4.57 -2.45", "N -1.25 6.23 -2.45", "N -2.90 3.74 -2.47", "N -2.08 -0.41 -2.47", "N -0.01 0.01 -4.51", "N -0.84 4.15 -4.52", "N -5.39 5.40 -2.45", "N 3.72 2.91 -2.45", "N 4.54 -1.23 -2.45", "N -3.73 -2.90 -2.45", "N -4.56 1.25 -2.47", "Ti 2.46 -1.65 -2.55", "Ti -1.67 -2.46 -2.55", "Ti 1.64 2.49 -2.55", "Ti 0.82 6.63 -2.56", "Ti -3.32 5.80 -2.56", "Ti -2.49 1.67 -2.55", "Ti 0.40 -2.04 -4.56", "Ti 2.04 0.42 -4.56"]}, "run_times": ["the ground state of a slab in VASP, in PBEsol and then RPBE and then r²SCAN (108 atoms): 2,733 s on 16 vCPUs (AMD EPYC).", "a core hole of a slab in VASP, in PBEsol and then RPBE and then r²SCAN, 4 runs (108 atoms): 1,845 to 4,020 s each on 16 vCPUs (AMD EPYC, Intel Xeon)."]}